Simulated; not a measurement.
{"formula": "Ca2CoRhO6", "space_group": "P-1", "property": "band gap", "method": {"name": "HSE06, without phonons or spin–orbit coupling", "program": "dft", "known_error": "In our tests on 44 magnetic insulators of 3d metals, HSE06 missed the measured gap, mostly an edge of absorption, by 0.7 eV on average, and was usually too wide."}, "notes": ["Those differ slightly, which adds to the error of any difference between the runs, and can by itself fail a check.", "Whether the gap is direct is judged in the zone of the magnetic cell, which is 4 times as large as the crystal's primitive cell and folds its bands.", "An atomic sphere holds only a third to three quarters of a 4d or 5d ion's spin.", "The remaining notes are on the crystal's structure and ground state.", "r²SCAN+U can choose the wrong magnetic order, or give one to a crystal that really has none."], "caution": "Some of these results are doubtful; see the notes after them.", "values": {"band_gap_eV": 0.43, "gap_type": "indirect", "least_direct_gap_eV": 0.87, "sizes_of_the_largest_moments_within_atomic_spheres_μB": {"Co": 3.02, "Rh": 1.02, "O": 0.25}}, "structure": {"cell": {"a": 5.363, "b": 5.408, "c": 5.385, "alpha": 119.54, "beta": 118.94, "gamma": 90.78}, "sites": [["Ca", "2i", 0.2643, 0.7653, 0.5172], ["Co", "1a", 0, 0, 0], ["Rh", "1e", 0.5, 0.5, 0], ["O", "2i", 0.1627, 0.6519, 0.9076], ["O", "2i", 0.3001, 0.1985, 0.0072], ["O", "2i", 0.3033, 0.2001, 0.5091]], "relaxed_in": "r²SCAN+U (U = 2.3 eV on Co)", "starting_structure": "a calculated one from the Alexandria database"}, "ground_state": {"method": "r²SCAN+U", "program": "dft", "energy_above_hull_meV_per_atom": 73, "band_gap_eV": 0.0, "magnetic_order": "antiferromagnetic", "kind_of_order_is_decided_in_this_method": false}, "notes_on_the_results": {"notes": ["HSE06 can hold up moments and open a false gap in a compound of a 4d or 5d metal that is really a metal, as many ruthenates and molybdates are.", "The remaining notes are on the crystal's structure and ground state.", "The magnetic order is undecided, since the lowest states are too close to rank with confidence.", "In its magnetic order, a distortion shifts atoms by up to 0.02 Å, which is averaged out in the structure that is given.", "The crystal comes out as a metal with its U, which suits insulators: a U favours moments, and an order of charges or orbitals that would open a gap can be missed.", "The ground state leaves out spin–orbit coupling, which is strong on Rh, and can change or remove the moments, and with them the order and any gap."]}, "run_times": {"this_property": ["HSE06 single point with band energies, 2 runs (40 atoms, 36 k-points, spin-polarised): 3.1 min (bands at 7 k-points) and 3.2 min (bands at 10 k-points) on 32 vCPUs (AMD EPYC).", "PBEsol+U single point, 5 runs (40 atoms, 9 k-points, spin-polarised): 16 to 32 s each on 4 vCPUs (AMD EPYC), summing to 1.9 min.", "PBEsol+U search for the lowest filling of the orbitals (40 atoms, 9 k-points, spin-polarised, light settings): 4.4 min on 4 vCPUs (AMD EPYC).", "HSE06 single point with band energies (40 atoms, 36 k-points, bands at 10 k-points, spin-polarised): 54 min on 32 vCPUs (AMD EPYC).", "Together these used 33 vCPU-hours."]}}